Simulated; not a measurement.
{"material": "amorphous Al₀.₇Ti₀.₃O₁.₂N₀.₃ on GaN", "family": "amorphous insulators on GaN and silicon carbide", "design": {"channel": "GaN", "host": "Al", "guest": "Ti", "share": 0.3, "nitrogen": 0.2}, "what": "one cell of amorphous Al₀.₇Ti₀.₃O₁.₂N₀.₃", "formula": "Al35Ti15N15O60", "method": "Quenched from the melt with the learned potential PET-MAD, which also gave the vibrations, and relaxed with its cell in r²SCAN (our DFT code). The gap with vibrations is from one snapshot, so its difference from the gap at rest is noisy. A gap is at Γ. It passes over one filled level for every 20 anions, and up to as many empty ones that are spread over fewer than ten atoms. The optical permittivity is from r²SCAN in VASP.", "check_against_measurements": {"summary": "Barriers for holes were compared with 18 photoemission values from three groups, mostly of simple oxides on GaN. A change of insulator within one group's values was 0.63 eV off, against 1.03 eV for predicting no change, but among the metal oxides alone it was hardly better than predicting no change. Barriers for electrons failed the same check (1.6 eV off, no better than no change), and oxynitrides, the interface's own dipole and the other properties are unchecked.", "properties": {"barrier for holes": {"bar": "missed, with an error in a change of 0.63 eV, where 0.5 was allowed and predicting no change gives 1.03", "least_change_taken_as_resolved": "0.65 eV"}}, "failed": {"barrier for electrons": "an error in a change of 1.63 eV, against a bar of 0.50 and 1.60 for predicting no change"}}, "known_limit": "Against 12 measured cases on GaN and SiC, ten of this method's conduction edges were within about 0.8 eV, as often high as low. MgO's was about 3 eV too low, and that of an oxide of Al and Ti 1.5 eV too high. So a change in the barrier for electrons between insulators was no better than predicting none.", "caveats": ["By our own rule, a cell is partly crystallised if its cations' strongest Bragg peak is over half a perfect crystal's. Glassy ones have 0.15 to 0.4 of it, and some lie between.", "The hybrid's gaps of these glasses can miss those of real films by about 2 eV either way. Silica's is 9.9 eV against a measured 8.9 (Afanas'ev and Stesmans, 2000), and MgO's barriers on GaN are 2.3 eV for holes and 0.1 for electrons, against a measured 1.2 and 2.8 (Supardan and colleagues, 2019)."], "quench_ps": 14.4, "partly_crystallised": false, "density_g_cm3": 3.115, "optical_permittivity_zz": 3.756, "gap_ev": {"r2scan": 3.037, "hse06": 4.124, "dielectric_dependent_pbe0": 5.041, "dielectric_dependent_pbe0_with_vibrations": 4.986}, "cations": {"Al": {"anions_around": 4.343, "median_bond_angstrom": 1.821}, "Ti": {"anions_around": 5.533, "median_bond_angstrom": 1.978}}, "largest_force_left_ev_angstrom": 0.028, "structure_from_learned_potential": {"lattice_angstrom": [[11.531, 0.0, 0.0], [0.0, 11.531, 0.0], [0.0, 0.0, 11.531]], "sites_fractional": [["O", 0.1161, 0.8695, 0.1293], ["O", 0.9814, 0.671, 0.2116], ["O", 0.5643, 0.2497, 0.8878], ["N", 0.4256, 0.999, 0.8462], ["Al", 0.6544, 0.1534, 0.1849], ["O", 0.1582, 0.2322, 0.0474], ["Al", 0.3796, 0.138, 0.2146], ["O", 0.9573, 0.1942, 0.6613], ["Al", 0.7147, 0.289, 0.8716], ["O", 0.3656, 0.5942, 0.3896], ["O", 0.3547, 0.6622, 0.9522], ["O", 0.6071, 0.8165, 0.7388], ["Al", 0.0347, 0.6696, 0.8494], ["N", 0.6243, 0.0537, 0.7403], ["Al", 0.4759, 0.1511, 0.8118], ["O", 0.263, 0.6534, 0.6019], ["Al", 0.9048, 0.5907, 0.6378], ["Al", 0.9548, 0.8405, 0.6433], ["Al", 0.3362, 0.9523, 0.7148], ["Al", 0.1903, 0.8706, 0.5243], ["Ti", 0.589, 0.1814, 0.6156], ["Ti", 0.8479, 0.028, 0.9879], ["Ti", 0.8139, 0.1181, 0.7276], ["Al", 0.1534, 0.543, 0.619], ["O", 0.1725, 0.0232, 0.9457], ["Al", 0.2785, 0.2914, 0.6475], ["Ti", 0.6553, 0.9389, 0.6035], ["O", 0.7553, 0.0812, 0.5715], ["Al", 0.227, 0.7228, 0.74], ["O", 0.4927, 0.436, 0.0214], ["O", 0.5312, 0.0405, 0.5372], ["Al", 0.598, 0.8278, 0.372], ["O", 0.3112, 0.467, 0.198], ["N", 0.1478, 0.7882, 0.8851], ["Ti", 0.037, 0.6784, 0.3987], ["O", 0.1303, 0.824, 0.6596], ["Al", 0.8735, 0.3249, 0.6313], ["Al", 0.2239, 0.2868, 0.9182], ["O", 0.5614, 0.8073, 0.5324], ["O", 0.3653, 0.7987, 0.7347], ["O", 0.9087, 0.4533, 0.6955], ["O", 0.2023, 0.031, 0.7253], ["Al", 0.9041, 0.053, 0.2241], ["Al", 0.2644, 0.5866, 0.2818], ["N", 0.0264, 0.5928, 0.5345], ["O", 0.9355, 0.8149, 0.4926], ["O", 0.3608, 0.2, 0.9254], ["N", 0.1597, 0.7858, 0.3904], ["O", 0.0813, 0.4342, 0.1426], ["O", 0.6654, 0.4768, 0.2171], ["N", 0.7386, 0.2629, 0.7098], ["Al", 0.1333, 0.0828, 0.0918], ["Ti", 0.8013, 0.5698, 0.9676], ["O", 0.975, 0.0792, 0.0906], ["O", 0.1284, 0.5455, 0.3408], ["N", 0.9461, 0.9043, 0.2781], ["O", 0.8615, 0.8536, 0.0596], ["O", 0.302, 0.0523, 0.1128], ["N", 0.927, 0.7155, 0.7429], ["Ti", 0.769, 0.1848, 0.4395], ["N", 0.2095, 0.648, 0.1266], ["Ti", 0.2257, 0.7813, 0.0442], ["Al", 0.8628, 0.9236, 0.412], ["Ti", 0.1025, 0.929, 0.3216], ["O", 0.796, 0.8801, 0.6656], ["Ti", 0.1872, 0.159, 0.3917], ["O", 0.7696, 0.0635, 0.1479], ["N", 0.1142, 0.0102, 0.4683], ["Al", 0.4907, 0.7435, 0.6592], ["O", 0.6871, 0.4791, 0.4556], ["O", 0.4286, 0.2212, 0.6768], ["O", 0.8778, 0.0798, 0.3737], ["O", 0.7129, 0.9137, 0.4268], ["N", 0.7441, 0.4192, 0.9635], ["O", 0.8074, 0.1601, 0.8976], ["O", 0.2634, 0.4172, 0.9875], ["Ti", 0.3562, 0.5286, 0.0527], ["O", 0.9072, 0.4506, 0.3027], ["Al", 0.4667, 0.2831, 0.0178], ["Al", 0.9709, 0.8118, 0.1543], ["Al", 0.0547, 0.4195, 0.2934], ["Al", 0.4133, 0.0049, 0.4487], ["O", 0.7564, 0.6455, 0.6122], ["N", 0.3382, 0.1194, 0.3661], ["O", 0.9915, 0.9862, 0.6842], ["Al", 0.0851, 0.0965, 0.6186], ["Al", 0.2206, 0.3454, 0.1462], ["O", 0.9525, 0.9717, 0.8889], ["Al", 0.0605, 0.5811, 0.112], ["O", 0.1855, 0.2067, 0.5548], ["N", 0.846, 0.3125, 0.4733], ["Al", 0.4825, 0.9174, 0.1925], ["O", 0.1533, 0.3, 0.3028], ["O", 0.7363, 0.6543, 0.8609], ["O", 0.3694, 0.2684, 0.1431], ["Al", 0.6222, 0.6288, 0.2101], ["Ti", 0.7005, 0.8204, 0.0585], ["O", 0.5199, 0.0706, 0.1907], ["Al", 0.5817, 0.9297, 0.8503], ["O", 0.7276, 0.6533, 0.0904], ["N", 0.6188, 0.8343, 0.1933], ["Ti", 0.6321, 0.6102, 0.5134], ["O", 0.7026, 0.9582, 0.9491], ["O", 0.601, 0.2632, 0.0989], ["Ti", 0.7677, 0.402, 0.3447], ["O", 0.4598, 0.9013, 0.3438], ["Al", 0.3235, 0.0484, 0.9609], ["O", 0.2711, 0.4363, 0.5863], ["O", 0.3796, 0.8479, 0.0946], ["O", 0.9759, 0.6022, 0.9782], ["Al", 0.6367, 0.4122, 0.0819], ["O", 0.3298, 0.9336, 0.5579], ["O", 0.6143, 0.2433, 0.4827], ["Al", 0.7614, 0.7428, 0.738], ["Al", 0.4626, 0.7353, 0.0287], ["O", 0.1407, 0.5902, 0.7678], ["O", 0.1238, 0.0783, 0.2508], ["O", 0.2006, 0.2936, 0.7745], ["Ti", 0.0947, 0.9403, 0.8238], ["O", 0.4878, 0.6297, 0.1343], ["N", 0.5024, 0.5938, 0.6066], ["O", 0.6274, 0.6768, 0.3569], ["O", 0.5676, 0.8059, 0.9544], ["O", 0.7254, 0.2431, 0.2892], ["Al", 0.365, 0.5602, 0.534]]}, "structure_after_r2scan": {"lattice_angstrom": [[11.233, 0.291, -0.229], [0.291, 11.709, 0.003], [-0.229, 0.003, 11.492]], "sites_fractional": [["O", 0.1239, 0.8701, 0.1365], ["O", 0.9822, 0.6777, 0.2128], ["O", 0.5579, 0.2508, 0.8864], ["N", 0.4234, 0.0012, 0.848], ["Al", 0.6557, 0.1551, 0.1904], ["O", 0.1503, 0.242, 0.0435], ["Al", 0.3786, 0.142, 0.2172], ["O", 0.9587, 0.1878, 0.6755], ["Al", 0.7089, 0.2884, 0.8663], ["O", 0.3793, 0.5882, 0.396], ["O", 0.3486, 0.668, 0.9491], ["O", 0.6061, 0.8209, 0.7349], ["Al", 0.0358, 0.6683, 0.8525], ["N", 0.6275, 0.0502, 0.7445], ["Al", 0.4752, 0.1482, 0.8124], ["O", 0.2674, 0.6487, 0.6096], ["Al", 0.9071, 0.5841, 0.6358], ["Al", 0.9544, 0.8326, 0.6397], ["Al", 0.3351, 0.9514, 0.7179], ["Al", 0.1886, 0.8709, 0.5285], ["Ti", 0.5985, 0.1844, 0.6243], ["Ti", 0.8351, 0.0321, 0.9922], ["Ti", 0.8295, 0.0912, 0.7341], ["Al", 0.1609, 0.5411, 0.6281], ["O", 0.165, 0.0272, 0.9435], ["Al", 0.2768, 0.2901, 0.6465], ["Ti", 0.6511, 0.9389, 0.5991], ["O", 0.7568, 0.0775, 0.5767], ["Al", 0.2315, 0.7213, 0.746], ["O", 0.4897, 0.4353, 0.0198], ["O", 0.5282, 0.0391, 0.5371], ["Al", 0.6008, 0.8243, 0.3693], ["O", 0.3183, 0.469, 0.1971], ["N", 0.1375, 0.7939, 0.8879], ["Ti", 0.0399, 0.6799, 0.4041], ["O", 0.1282, 0.823, 0.6606], ["Al", 0.8685, 0.3182, 0.6415], ["Al", 0.2161, 0.2945, 0.9153], ["O", 0.5608, 0.8046, 0.5272], ["O", 0.3657, 0.7997, 0.7393], ["O", 0.9094, 0.4486, 0.6927], ["O", 0.1939, 0.0275, 0.7239], ["Al", 0.9248, 0.0628, 0.2277], ["Al", 0.274, 0.5861, 0.2847], ["N", 0.0306, 0.591, 0.5359], ["O", 0.9373, 0.8108, 0.4874], ["O", 0.3552, 0.1996, 0.9274], ["N", 0.1645, 0.785, 0.3944], ["O", 0.0804, 0.4423, 0.1474], ["O", 0.6724, 0.4733, 0.2136], ["N", 0.7336, 0.2593, 0.7086], ["Al", 0.1287, 0.0972, 0.0885], ["Ti", 0.7999, 0.5636, 0.9639], ["O", 0.9737, 0.0739, 0.0787], ["O", 0.1379, 0.5498, 0.343], ["N", 0.9537, 0.9079, 0.2774], ["O", 0.8664, 0.8542, 0.0497], ["O", 0.296, 0.0585, 0.1157], ["N", 0.9285, 0.7094, 0.7385], ["Ti", 0.767, 0.1829, 0.445], ["N", 0.2129, 0.6496, 0.1262], ["Ti", 0.2264, 0.7819, 0.0423], ["Al", 0.8643, 0.9254, 0.4065], ["Ti", 0.1157, 0.9258, 0.3166], ["O", 0.7968, 0.8763, 0.6669], ["Ti", 0.1793, 0.1615, 0.3917], ["O", 0.7787, 0.0704, 0.1529], ["N", 0.1144, 0.0096, 0.4647], ["Al", 0.4906, 0.7463, 0.6551], ["O", 0.6796, 0.4721, 0.4557], ["O", 0.4257, 0.2179, 0.6774], ["O", 0.8746, 0.077, 0.3754], ["O", 0.7124, 0.9125, 0.426], ["N", 0.7437, 0.4169, 0.9603], ["O", 0.8008, 0.1594, 0.9006], ["O", 0.2584, 0.42, 0.9885], ["Ti", 0.3532, 0.5332, 0.0523], ["O", 0.9116, 0.4545, 0.3175], ["Al", 0.4642, 0.2849, 0.0163], ["Al", 0.9755, 0.8161, 0.155], ["Al", 0.0619, 0.4272, 0.2992], ["Al", 0.4098, 0.998, 0.449], ["O", 0.7579, 0.6465, 0.6025], ["N", 0.3299, 0.1133, 0.3634], ["O", 0.9813, 0.9845, 0.6693], ["Al", 0.0821, 0.0946, 0.6146], ["Al", 0.2219, 0.3523, 0.1433], ["O", 0.9277, 0.9841, 0.8649], ["Al", 0.0605, 0.5866, 0.1147], ["O", 0.1799, 0.2051, 0.5547], ["N", 0.8496, 0.3038, 0.4799], ["Al", 0.4822, 0.9226, 0.188], ["O", 0.1609, 0.3036, 0.3034], ["O", 0.7364, 0.6456, 0.8499], ["O", 0.3698, 0.2696, 0.1438], ["Al", 0.6306, 0.6229, 0.206], ["Ti", 0.7029, 0.8202, 0.0597], ["O", 0.5225, 0.0726, 0.1945], ["Al", 0.5812, 0.929, 0.8505], ["O", 0.7309, 0.651, 0.0868], ["N", 0.6234, 0.8361, 0.1923], ["Ti", 0.6289, 0.6076, 0.5079], ["O", 0.6845, 0.966, 0.9673], ["O", 0.6043, 0.2626, 0.098], ["Ti", 0.7727, 0.3977, 0.3515], ["O", 0.4553, 0.9005, 0.3374], ["Al", 0.3199, 0.0518, 0.9616], ["O", 0.2781, 0.434, 0.5884], ["O", 0.3813, 0.8528, 0.0846], ["O", 0.9766, 0.6019, 0.977], ["Al", 0.6401, 0.4074, 0.0803], ["O", 0.3319, 0.9293, 0.5611], ["O", 0.6075, 0.2353, 0.4828], ["Al", 0.7611, 0.7392, 0.7324], ["Al", 0.4658, 0.7354, 0.021], ["O", 0.1505, 0.5919, 0.7763], ["O", 0.0961, 0.0921, 0.2499], ["O", 0.1952, 0.3036, 0.7698], ["Ti", 0.084, 0.9452, 0.8234], ["O", 0.4895, 0.6312, 0.1298], ["N", 0.5099, 0.5969, 0.6131], ["O", 0.6339, 0.6755, 0.3507], ["O", 0.573, 0.7994, 0.9483], ["O", 0.7248, 0.2469, 0.2939], ["Al", 0.3714, 0.555, 0.541]]}, "run_times": ["r²SCAN and HSE06 on the channel's crystal in our DFT code (4 atoms): 11 s on 16 vCPUs (Intel Xeon).", "melt, quench and vibrations of the glass with PET-MAD, 6 runs (125 atoms): 2,879 to 2,995 s each on 4 vCPUs (AMD EPYC).", "r²SCAN relaxation of the glass in our DFT code, 6 runs (125 atoms): 216 to 622 s each on 16 vCPUs (Intel Xeon).", "levels of the glass in our DFT code, once with HSE06 and twice with dielectric-dependent PBE0, 6 runs (125 atoms): 297 to 568 s each on 16 vCPUs (Intel Xeon).", "melt and quench of the insulator on the channel with PET-MAD, 10 runs (301 atoms): 1,548 to 1,839 s each on 16 vCPUs (AMD EPYC).", "r²SCAN relaxation of the stack in our DFT code, 10 runs (391 atoms): 313 to 808 s each on 16 vCPUs (Intel Xeon)."]}